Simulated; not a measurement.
{"formula": "NaLi3Zr2S6", "space_group": "C2/m", "property": "orbital make-up of the electronic states", "method": {"name": "r²SCAN, with Löwdin's projections of the states", "program": "our DFT code", "known_error": "In our tests on 61 crystals, our DFT code and VASP agreed within 0.05 eV on a centre and 1 point on a share nine times in ten, but another choice of orbitals often changes a share by 10 to 60% of itself, and typically moves a centre by 0.1 eV, or by 0.3 for an early metal's d and 0.7 for a metal's p."}, "notes": ["Our DFT code projects the states on free atoms' orbitals, made orthogonal by Löwdin's method, and our own script averages over energy, so counts and shares are approximate.", "A shell's centre is the mean energy of the middle 80% of its filled states, over all its element's atoms, and its marks are the means around their 10% and 90% points. Its count includes its share of the bonds, so a formally empty shell has one too.", "Energies are from the valence-band top, and states are counted down to −17 eV. A shell may have gaps between its marks, so its centre is a mean and needn't be a level. Weight in a distant band can pull a mark far out, and the centre too.", "The shares of the highest filled and the lowest empty state are means over any states that are degenerate with them. Those within 0.3 eV can differ, since a flatter band nearby can outweigh that state.", "The rest of the states lies in shells that aren't named, such as most elements' outer s, or in no orbital, as between the atoms. Most metals' empty p shells aren't projected on, so their neighbours' counts and shares take in part of that weight.", "The remaining notes are on the crystal's structure and ground state.", "The gap in r²SCAN is typically 20 to 30% too narrow, by our tests."], "values": {"filled_shells": {"Zr 4d": {"electrons_per_atom": 2.6, "centre_eV": null, "lower_mark_eV": null, "upper_mark_eV": -1.1}, "S 3p": {"electrons_per_atom": 4.9, "centre_eV": -1.88, "lower_mark_eV": -3.5, "upper_mark_eV": -0.5}}, "shares_within_0.3_eV_of_the_valence_band_top_percent": {"S 3p": 92, "Zr 4d": 6, "the rest": 2}, "shares_within_0.3_eV_of_the_conduction_band_bottom_percent": {"Zr 4d": 77, "S 3p": 14, "the rest": 9}, "shares_of_the_highest_filled_state_percent": {"S 3p": 96, "Zr 4d": 2, "the rest": 2}, "shares_of_the_lowest_empty_state_percent": {"Zr 4d": 78, "S 3p": 11, "the rest": 11}}, "structure": {"cell": {"a": 16.221, "b": 3.728, "c": 7.66, "beta": 102.41}, "sites": [["Na", "2a", 0, 0, 0], ["Li", "2c", 0, 0, 0.5], ["Li", "4i", 0.3392, 0, 0.1697], ["Zr", "4i", 0.3443, 0, 0.6728], ["S", "4i", 0.1707, 0, 0.5721], ["S", "4i", 0.1763, 0, 0.1089], ["S", "4i", 0.4954, 0, 0.7317]], "relaxed_in": "r²SCAN", "starting_structure": "a calculated one from the Alexandria database"}, "ground_state": {"method": "r²SCAN", "program": "our DFT code", "energy_above_hull_meV_per_atom": 42, "magnetic_order": "none"}, "notes_on_the_results": {"notes": ["Part of Zr 4d lies far down, among the s bands, which pull its lower mark down to −9.4 eV, and can pull its centre too, which comes out at −3.00 eV, so neither is given as a value."]}, "run_times": {"this_property": ["Our DFT code, r²SCAN single point with density of states (12 atoms, 196 k-points, 1,800-point k-mesh for the density of states): 52 s on 16 vCPUs (Intel Xeon)."]}}